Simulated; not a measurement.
{"formula": "CeNbO4", "space_group": "C2/c", "property": "electronic permittivity and Born charges", "method": {"name": "HSE06 perturbation theory, with the ions held, on the structure from r²SCAN+U (U = 1 eV on Ce), in its magnetic order", "program": "dft", "known_error": "In our tests of HSE06 on 15 magnetic insulators, beside four in which it gave no value or didn't finish, the electronic permittivity was typically 6% from the measured one, and no crystal's mean error was much over 10%, except in two compounds of Eu, whose values were 20 and 51% too high."}, "notes": ["The indices and the reflectance, at normal incidence, hold well below the gap and above the vibrations, and the polarisability is by Clausius and Mossotti's relation. A single permittivity is a mean over directions, and the single index and the reflectance follow from the mean electronic permittivity. The principal indices are listed lowest first, and the birefringence is their spread.", "Tensors have x along a and y in the plane of a and b, and a Born tensor is that of the atom at its site's listed position, with a row for each direction of the field. An element's sites are numbered in the structure's order.", "The structure's stability wasn't tested in HSE06.", "The remaining notes are on the crystal's structure and ground state.", "In our tests on UO₂, CeO₂ and CeF₃, the gap in r²SCAN+U was about 1 to 3 eV too narrow (against the measured gaps in Chen and Kaltsoyannis, J. Phys. Chem. C 126, 11426, 2022; Lukens et al., Chemical Science, 2023; and Itoh et al., Journal of Luminescence, 2009).", "r²SCAN+U can choose the wrong magnetic order, or give one to a crystal that really has none."], "caution": "Some of these results are doubtful; see the notes after them.", "structure": {"cell": {"a": 7.322, "b": 11.452, "c": 5.206, "beta": 131.24}, "sites": [["Ce", "4e", 0, 0.1292, 0.25], ["Nb", "4e", 0, 0.6055, 0.25], ["O", "8f", 0.1519, 0.2946, 0.6617], ["O", "8f", 0.2388, 0.4666, 0.1856]], "relaxed_in": "r²SCAN+U (U = 1 eV on Ce)", "starting_structure": "a measured one from the Crystallography Open Database"}, "values": {"electronic_permittivity": 4.33, "refractive_index": 2.08, "principal_refractive_indices": [2.032, 2.062, 2.143], "birefringence": 0.111, "reflectance_below_the_gap": 0.123, "electronic_polarisability_Å3_per_formula_unit": 10.3, "electronic_permittivity_tensor": [[4.45, 0, -0.17], [0, 4.13, 0], [-0.17, 0, 4.4]], "born_charges_e": [{"site": "Ce", "mean": 4.58, "tensor": [[4.82, 0, -0.05], [0, 4.26, 0], [0.42, 0, 4.67]]}, {"site": "Nb", "mean": 5.47, "tensor": [[5.71, 0, -0.54], [0, 5.12, 0], [-1.02, 0, 5.59]]}, {"site": "O1", "mean": -2.49, "tensor": [[-3.5, 1.07, 0.39], [0.97, -2.53, -0.61], [0.45, -0.55, -1.46]]}, {"site": "O2", "mean": -2.53, "tensor": [[-1.77, -0.03, -0.1], [-0.13, -2.17, -0.69], [-0.15, -0.7, -3.67]]}]}, "measured": ["Measured: electronic permittivity 4.38 (polycrystal, oscillator fit to infrared reflectivity)."], "ground_state": {"method": "r²SCAN+U", "program": "dft", "energy_above_hull_meV_per_atom": 0, "magnetic_order": "ferromagnetic", "kind_of_order_is_decided_in_this_method": false}, "notes_on_the_results": {"notes": ["Where the gap without exact exchange is narrow or closed, as it is here, HSE06's electronic permittivity can be far off.", "The remaining notes are on the crystal's structure and ground state.", "The magnetic order is undecided, since the lowest states are too close to rank with confidence.", "The gap depends on the order: in r²SCAN+U and on the same k-points, another state, with opposed spins and no net moment, has a gap that is 0.08 eV wider."]}, "run_times": {"this_property": ["HSE06 single point (12 atoms, 48 k-points, spin-polarised): 3.1 min on 16 vCPUs (Intel Xeon).", "HSE06 DFPT permittivity and Born charges with their ground state (12 atoms, 48 k-points, spin-polarised): 14 min on 32 vCPUs (Intel Xeon).", "Together these used 8.0 vCPU-hours."]}}